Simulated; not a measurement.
{"series": "exchange with a surface group, as the site's atoms change (reaction: Si₂H₆(g) + H* → Si₂H₅* + H₂(g); crystal: Si; face: (001)-2×1; cover of the other sites: H)", "what_changes": "the site's atoms", "about": "These values are gathered from the members' own records, and the series may have further members that aren't given here. A pair of members is compared in the methods that have both. The methods disagree on it if two put it in opposite orders, each by more than any stated margin, and it's otherwise too close to tell if one is within that margin. Signs are counted likewise. A percentage is null where the mean size is within the margin. Agreement between methods doesn't show that they're right.", "quantities": [{"quantity": "the barrier from the lowest earlier minimum on the surface to the saddle, in eV", "methods_and_checks": ["Plane-wave PAW DFT on slabs in the DFT code, with no zero-point terms. A learned potential proposed the structures, r²SCAN+rVV10 converged them, and any other method is a single point on those. This sort of step hasn't been checked against measurements. Where 17 of our saddles' energies from the gas were set against experiments, mostly for small molecules on silicon and metals, r²SCAN+rVV10 was off by 0.38 eV on average (70% of their mean size), and too low in 16. On the same structures the error was 0.30 eV (55%) in rev-vdW-DF2, 0.28 eV (51%) in RPBE. RPBE has no dispersion term, so can put a state that dispersion binds, as it does a large adsorbed molecule, far too high. The methods' agreement is therefore also counted without it. A value “on a cluster” is a hybrid's on the slab, corrected to the named method on a cluster that is cut from it, and so isn't independent of that hybrid's."], "members": [{"member": "at a surface Ge atom next to Ge", "r²SCAN+rVV10": 2.18, "CCSD(T) on a cluster": 2.42, "HSE06-D3(BJ)": 2.25, "rev-vdW-DF2": 2.09, "RPBE": 1.91, "ωB97M-V": 2.34}, {"member": "at a surface Ge atom next to Si", "r²SCAN+rVV10": 2.18, "CCSD(T) on a cluster": 2.42, "HSE06-D3(BJ)": 2.26, "rev-vdW-DF2": 2.09, "RPBE": 1.9, "ωB97M-V": 2.34}, {"member": "at a surface Si atom", "r²SCAN+rVV10": 2.18, "CCSD(T) on a cluster": 2.4, "HSE06-D3(BJ)": 2.25, "rev-vdW-DF2": 2.08, "RPBE": 1.91, "ωB97M-V": 2.33}], "agreement": {"margin": 0.03, "all methods but CCSD(T) on a cluster and RPBE": {"on_each_member's_sign": {"agree": 3, "disagree": 0}, "on_each_pair's_order": {"agree": 0, "disagree": 0, "too_close_to_tell": 3}}, "all methods": {"on_each_member's_sign": {"agree": 3, "disagree": 0}, "on_each_pair's_order": {"agree": 0, "disagree": 0, "too_close_to_tell": 3}}, "HSE06-D3(BJ) against r²SCAN+rVV10": {"on_each_member's_sign": {"agree": 3, "disagree": 0}, "on_each_pair's_order": {"agree": 0, "disagree": 0, "too_close_to_tell": 3}, "mean_difference": 0.0733, "mean_absolute_difference_as_percent_of_the_mean_size": 3.4, "mean_absolute_difference_in_changes_between_members_as_percent_of_their_mean_size": null}, "rev-vdW-DF2 against r²SCAN+rVV10": {"on_each_member's_sign": {"agree": 3, "disagree": 0}, "on_each_pair's_order": {"agree": 0, "disagree": 0, "too_close_to_tell": 3}, "mean_difference": -0.0933, "mean_absolute_difference_as_percent_of_the_mean_size": 4.3, "mean_absolute_difference_in_changes_between_members_as_percent_of_their_mean_size": null}, "ωB97M-V against r²SCAN+rVV10": {"on_each_member's_sign": {"agree": 3, "disagree": 0}, "on_each_pair's_order": {"agree": 0, "disagree": 0, "too_close_to_tell": 3}, "mean_difference": 0.157, "mean_absolute_difference_as_percent_of_the_mean_size": 7.2, "mean_absolute_difference_in_changes_between_members_as_percent_of_their_mean_size": null}, "CCSD(T) on a cluster against r²SCAN+rVV10": {"on_each_member's_sign": {"agree": 3, "disagree": 0}, "on_each_pair's_order": {"agree": 0, "disagree": 0, "too_close_to_tell": 3}, "mean_difference": 0.233, "mean_absolute_difference_as_percent_of_the_mean_size": 10.7, "mean_absolute_difference_in_changes_between_members_as_percent_of_their_mean_size": null}, "RPBE against r²SCAN+rVV10": {"on_each_member's_sign": {"agree": 3, "disagree": 0}, "on_each_pair's_order": {"agree": 0, "disagree": 0, "too_close_to_tell": 3}, "mean_difference": -0.273, "mean_absolute_difference_as_percent_of_the_mean_size": 12.5, "mean_absolute_difference_in_changes_between_members_as_percent_of_their_mean_size": null}}}, {"quantity": "the largest rise on the whole way from the reactants to the products, any desorption included, in eV", "methods_and_checks": ["Plane-wave PAW DFT on slabs in the DFT code, with no zero-point terms. A learned potential proposed the structures, r²SCAN+rVV10 converged them, and any other method is a single point on those. This sort of step hasn't been checked against measurements. Where 17 of our saddles' energies from the gas were set against experiments, mostly for small molecules on silicon and metals, r²SCAN+rVV10 was off by 0.38 eV on average (70% of their mean size), and too low in 16. On the same structures the error was 0.30 eV (55%) in rev-vdW-DF2, 0.28 eV (51%) in RPBE. RPBE has no dispersion term, so can put a state that dispersion binds, as it does a large adsorbed molecule, far too high. The methods' agreement is therefore also counted without it. A value “on a cluster” is a hybrid's on the slab, corrected to the named method on a cluster that is cut from it, and so isn't independent of that hybrid's."], "members": [{"member": "at a surface Ge atom next to Ge", "r²SCAN+rVV10": 2.18, "CCSD(T) on a cluster": 2.42, "HSE06-D3(BJ)": 2.25, "rev-vdW-DF2": 2.09, "RPBE": 2.3, "ωB97M-V": 2.34}, {"member": "at a surface Ge atom next to Si", "r²SCAN+rVV10": 2.18, "CCSD(T) on a cluster": 2.42, "HSE06-D3(BJ)": 2.26, "rev-vdW-DF2": 2.09, "RPBE": 2.29, "ωB97M-V": 2.34}, {"member": "at a surface Si atom", "r²SCAN+rVV10": 2.18, "CCSD(T) on a cluster": 2.4, "HSE06-D3(BJ)": 2.25, "rev-vdW-DF2": 2.08, "RPBE": 2.3, "ωB97M-V": 2.33}], "agreement": {"margin": 0.03, "all methods but CCSD(T) on a cluster and RPBE": {"on_each_member's_sign": {"agree": 3, "disagree": 0}, "on_each_pair's_order": {"agree": 0, "disagree": 0, "too_close_to_tell": 3}}, "all methods": {"on_each_member's_sign": {"agree": 3, "disagree": 0}, "on_each_pair's_order": {"agree": 0, "disagree": 0, "too_close_to_tell": 3}}, "HSE06-D3(BJ) against r²SCAN+rVV10": {"on_each_member's_sign": {"agree": 3, "disagree": 0}, "on_each_pair's_order": {"agree": 0, "disagree": 0, "too_close_to_tell": 3}, "mean_difference": 0.0733, "mean_absolute_difference_as_percent_of_the_mean_size": 3.4, "mean_absolute_difference_in_changes_between_members_as_percent_of_their_mean_size": null}, "rev-vdW-DF2 against r²SCAN+rVV10": {"on_each_member's_sign": {"agree": 3, "disagree": 0}, "on_each_pair's_order": {"agree": 0, "disagree": 0, "too_close_to_tell": 3}, "mean_difference": -0.0933, "mean_absolute_difference_as_percent_of_the_mean_size": 4.3, "mean_absolute_difference_in_changes_between_members_as_percent_of_their_mean_size": null}, "ωB97M-V against r²SCAN+rVV10": {"on_each_member's_sign": {"agree": 3, "disagree": 0}, "on_each_pair's_order": {"agree": 0, "disagree": 0, "too_close_to_tell": 3}, "mean_difference": 0.157, "mean_absolute_difference_as_percent_of_the_mean_size": 7.2, "mean_absolute_difference_in_changes_between_members_as_percent_of_their_mean_size": null}, "CCSD(T) on a cluster against r²SCAN+rVV10": {"on_each_member's_sign": {"agree": 3, "disagree": 0}, "on_each_pair's_order": {"agree": 0, "disagree": 0, "too_close_to_tell": 3}, "mean_difference": 0.233, "mean_absolute_difference_as_percent_of_the_mean_size": 10.7, "mean_absolute_difference_in_changes_between_members_as_percent_of_their_mean_size": null}, "RPBE against r²SCAN+rVV10": {"on_each_member's_sign": {"agree": 3, "disagree": 0}, "on_each_pair's_order": {"agree": 0, "disagree": 0, "too_close_to_tell": 3}, "mean_difference": 0.117, "mean_absolute_difference_as_percent_of_the_mean_size": 5.4, "mean_absolute_difference_in_changes_between_members_as_percent_of_their_mean_size": null}}}, {"quantity": "the saddle's energy from the gas, in eV", "methods_and_checks": ["Plane-wave PAW DFT on slabs in the DFT code, with no zero-point terms. A learned potential proposed the structures, r²SCAN+rVV10 converged them, and any other method is a single point on those. This sort of step hasn't been checked against measurements. Where 17 of our saddles' energies from the gas were set against experiments, mostly for small molecules on silicon and metals, r²SCAN+rVV10 was off by 0.38 eV on average (70% of their mean size), and too low in 16. On the same structures the error was 0.30 eV (55%) in rev-vdW-DF2, 0.28 eV (51%) in RPBE. RPBE has no dispersion term, so can put a state that dispersion binds, as it does a large adsorbed molecule, far too high. The methods' agreement is therefore also counted without it. A value “on a cluster” is a hybrid's on the slab, corrected to the named method on a cluster that is cut from it, and so isn't independent of that hybrid's."], "members": [{"member": "at a surface Ge atom next to Ge", "r²SCAN+rVV10": 1.84, "CCSD(T) on a cluster": 1.92, "HSE06-D3(BJ)": 1.72, "rev-vdW-DF2": 1.74, "RPBE": 2.3, "ωB97M-V": 1.84}, {"member": "at a surface Ge atom next to Si", "r²SCAN+rVV10": 1.84, "CCSD(T) on a cluster": 1.93, "HSE06-D3(BJ)": 1.72, "rev-vdW-DF2": 1.74, "RPBE": 2.29, "ωB97M-V": 1.85}, {"member": "at a surface Si atom", "r²SCAN+rVV10": 1.84, "CCSD(T) on a cluster": 1.92, "HSE06-D3(BJ)": 1.72, "rev-vdW-DF2": 1.73, "RPBE": 2.3, "ωB97M-V": 1.84}], "agreement": {"margin": 0.03, "all methods but CCSD(T) on a cluster and RPBE": {"on_each_member's_sign": {"agree": 3, "disagree": 0}, "on_each_pair's_order": {"agree": 0, "disagree": 0, "too_close_to_tell": 3}}, "all methods": {"on_each_member's_sign": {"agree": 3, "disagree": 0}, "on_each_pair's_order": {"agree": 0, "disagree": 0, "too_close_to_tell": 3}}, "HSE06-D3(BJ) against r²SCAN+rVV10": {"on_each_member's_sign": {"agree": 3, "disagree": 0}, "on_each_pair's_order": {"agree": 0, "disagree": 0, "too_close_to_tell": 3}, "mean_difference": -0.12, "mean_absolute_difference_as_percent_of_the_mean_size": 6.5, "mean_absolute_difference_in_changes_between_members_as_percent_of_their_mean_size": null}, "rev-vdW-DF2 against r²SCAN+rVV10": {"on_each_member's_sign": {"agree": 3, "disagree": 0}, "on_each_pair's_order": {"agree": 0, "disagree": 0, "too_close_to_tell": 3}, "mean_difference": -0.103, "mean_absolute_difference_as_percent_of_the_mean_size": 5.6, "mean_absolute_difference_in_changes_between_members_as_percent_of_their_mean_size": null}, "ωB97M-V against r²SCAN+rVV10": {"on_each_member's_sign": {"agree": 3, "disagree": 0}, "on_each_pair's_order": {"agree": 0, "disagree": 0, "too_close_to_tell": 3}, "mean_difference": 0.00333, "mean_absolute_difference_as_percent_of_the_mean_size": 0.2, "mean_absolute_difference_in_changes_between_members_as_percent_of_their_mean_size": null}, "CCSD(T) on a cluster against r²SCAN+rVV10": {"on_each_member's_sign": {"agree": 3, "disagree": 0}, "on_each_pair's_order": {"agree": 0, "disagree": 0, "too_close_to_tell": 3}, "mean_difference": 0.0833, "mean_absolute_difference_as_percent_of_the_mean_size": 4.5, "mean_absolute_difference_in_changes_between_members_as_percent_of_their_mean_size": null}, "RPBE against r²SCAN+rVV10": {"on_each_member's_sign": {"agree": 3, "disagree": 0}, "on_each_pair's_order": {"agree": 0, "disagree": 0, "too_close_to_tell": 3}, "mean_difference": 0.457, "mean_absolute_difference_as_percent_of_the_mean_size": 24.8, "mean_absolute_difference_in_changes_between_members_as_percent_of_their_mean_size": null}}}, {"quantity": "the adsorption energy, in eV", "methods_and_checks": ["Plane-wave PAW DFT on slabs in the DFT code, with no zero-point terms. A learned potential proposed the structures, r²SCAN+rVV10 converged them, and any other method is a single point on those. This sort of step hasn't been checked against measurements. Where 17 of our saddles' energies from the gas were set against experiments, mostly for small molecules on silicon and metals, r²SCAN+rVV10 was off by 0.38 eV on average (70% of their mean size), and too low in 16. On the same structures the error was 0.30 eV (55%) in rev-vdW-DF2, 0.28 eV (51%) in RPBE. RPBE has no dispersion term, so can put a state that dispersion binds, as it does a large adsorbed molecule, far too high. The methods' agreement is therefore also counted without it. A value “on a cluster” is a hybrid's on the slab, corrected to the named method on a cluster that is cut from it, and so isn't independent of that hybrid's."], "members": [{"member": "at a surface Ge atom next to Ge", "r²SCAN+rVV10": -0.34, "CCSD(T) on a cluster": -0.5, "HSE06-D3(BJ)": -0.53, "rev-vdW-DF2": -0.35, "RPBE": 0.39, "ωB97M-V": -0.5}, {"member": "at a surface Ge atom next to Si", "r²SCAN+rVV10": -0.34, "CCSD(T) on a cluster": -0.49, "HSE06-D3(BJ)": -0.53, "rev-vdW-DF2": -0.35, "RPBE": 0.39, "ωB97M-V": -0.49}, {"member": "at a surface Si atom", "r²SCAN+rVV10": -0.34, "CCSD(T) on a cluster": -0.47, "HSE06-D3(BJ)": -0.53, "rev-vdW-DF2": -0.35, "RPBE": 0.39, "ωB97M-V": -0.49}], "agreement": {"margin": 0.03, "all methods but CCSD(T) on a cluster and RPBE": {"on_each_member's_sign": {"agree": 3, "disagree": 0}, "on_each_pair's_order": {"agree": 0, "disagree": 0, "too_close_to_tell": 3}}, "all methods": {"on_each_member's_sign": {"agree": 0, "disagree": 3}, "on_each_pair's_order": {"agree": 0, "disagree": 0, "too_close_to_tell": 3}}, "HSE06-D3(BJ) against r²SCAN+rVV10": {"on_each_member's_sign": {"agree": 3, "disagree": 0}, "on_each_pair's_order": {"agree": 0, "disagree": 0, "too_close_to_tell": 3}, "mean_difference": -0.19, "mean_absolute_difference_as_percent_of_the_mean_size": 55.9, "mean_absolute_difference_in_changes_between_members_as_percent_of_their_mean_size": null}, "rev-vdW-DF2 against r²SCAN+rVV10": {"on_each_member's_sign": {"agree": 3, "disagree": 0}, "on_each_pair's_order": {"agree": 0, "disagree": 0, "too_close_to_tell": 3}, "mean_difference": -0.01, "mean_absolute_difference_as_percent_of_the_mean_size": 2.9, "mean_absolute_difference_in_changes_between_members_as_percent_of_their_mean_size": null}, "ωB97M-V against r²SCAN+rVV10": {"on_each_member's_sign": {"agree": 3, "disagree": 0}, "on_each_pair's_order": {"agree": 0, "disagree": 0, "too_close_to_tell": 3}, "mean_difference": -0.153, "mean_absolute_difference_as_percent_of_the_mean_size": 45.1, "mean_absolute_difference_in_changes_between_members_as_percent_of_their_mean_size": null}, "CCSD(T) on a cluster against r²SCAN+rVV10": {"on_each_member's_sign": {"agree": 3, "disagree": 0}, "on_each_pair's_order": {"agree": 0, "disagree": 0, "too_close_to_tell": 3}, "mean_difference": -0.147, "mean_absolute_difference_as_percent_of_the_mean_size": 43.1, "mean_absolute_difference_in_changes_between_members_as_percent_of_their_mean_size": null}, "RPBE against r²SCAN+rVV10": {"on_each_member's_sign": {"agree": 0, "disagree": 3}, "on_each_pair's_order": {"agree": 0, "disagree": 0, "too_close_to_tell": 3}, "mean_difference": 0.73, "mean_absolute_difference_as_percent_of_the_mean_size": 214.7, "mean_absolute_difference_in_changes_between_members_as_percent_of_their_mean_size": null}}}, {"quantity": "the reaction energy, in eV", "methods_and_checks": ["Plane-wave PAW DFT on slabs in the DFT code, with no zero-point terms. A learned potential proposed the structures, r²SCAN+rVV10 converged them, and any other method is a single point on those. This sort of step hasn't been checked against measurements. Where 17 of our saddles' energies from the gas were set against experiments, mostly for small molecules on silicon and metals, r²SCAN+rVV10 was off by 0.38 eV on average (70% of their mean size), and too low in 16. On the same structures the error was 0.30 eV (55%) in rev-vdW-DF2, 0.28 eV (51%) in RPBE. RPBE has no dispersion term, so can put a state that dispersion binds, as it does a large adsorbed molecule, far too high. The methods' agreement is therefore also counted without it. A value “on a cluster” is a hybrid's on the slab, corrected to the named method on a cluster that is cut from it, and so isn't independent of that hybrid's."], "members": [{"member": "at a surface Ge atom next to Ge", "r²SCAN+rVV10": -0.44, "CCSD(T) on a cluster": -0.5, "HSE06-D3(BJ)": -0.62, "rev-vdW-DF2": -0.49, "RPBE": 0.04, "ωB97M-V": -0.45}, {"member": "at a surface Ge atom next to Si", "r²SCAN+rVV10": -0.44, "CCSD(T) on a cluster": -0.49, "HSE06-D3(BJ)": -0.61, "rev-vdW-DF2": -0.49, "RPBE": 0.05, "ωB97M-V": -0.44}, {"member": "at a surface Si atom", "r²SCAN+rVV10": -0.3, "CCSD(T) on a cluster": -0.34, "HSE06-D3(BJ)": -0.49, "rev-vdW-DF2": -0.36, "RPBE": 0.18, "ωB97M-V": -0.29}], "agreement": {"margin": 0.03, "all methods but CCSD(T) on a cluster and RPBE": {"on_each_member's_sign": {"agree": 3, "disagree": 0}, "on_each_pair's_order": {"agree": 2, "disagree": 0, "too_close_to_tell": 1}}, "all methods": {"on_each_member's_sign": {"agree": 0, "disagree": 3}, "on_each_pair's_order": {"agree": 2, "disagree": 0, "too_close_to_tell": 1}}, "HSE06-D3(BJ) against r²SCAN+rVV10": {"on_each_member's_sign": {"agree": 3, "disagree": 0}, "on_each_pair's_order": {"agree": 2, "disagree": 0, "too_close_to_tell": 1}, "mean_difference": -0.18, "mean_absolute_difference_as_percent_of_the_mean_size": 45.8, "mean_absolute_difference_in_changes_between_members_as_percent_of_their_mean_size": 14.3}, "rev-vdW-DF2 against r²SCAN+rVV10": {"on_each_member's_sign": {"agree": 3, "disagree": 0}, "on_each_pair's_order": {"agree": 2, "disagree": 0, "too_close_to_tell": 1}, "mean_difference": -0.0533, "mean_absolute_difference_as_percent_of_the_mean_size": 13.6, "mean_absolute_difference_in_changes_between_members_as_percent_of_their_mean_size": 7.1}, "ωB97M-V against r²SCAN+rVV10": {"on_each_member's_sign": {"agree": 3, "disagree": 0}, "on_each_pair's_order": {"agree": 2, "disagree": 0, "too_close_to_tell": 1}, "mean_difference": 0.0, "mean_absolute_difference_as_percent_of_the_mean_size": 1.7, "mean_absolute_difference_in_changes_between_members_as_percent_of_their_mean_size": 14.3}, "CCSD(T) on a cluster against r²SCAN+rVV10": {"on_each_member's_sign": {"agree": 3, "disagree": 0}, "on_each_pair's_order": {"agree": 2, "disagree": 0, "too_close_to_tell": 1}, "mean_difference": -0.05, "mean_absolute_difference_as_percent_of_the_mean_size": 12.7, "mean_absolute_difference_in_changes_between_members_as_percent_of_their_mean_size": 14.3}, "RPBE against r²SCAN+rVV10": {"on_each_member's_sign": {"agree": 0, "disagree": 3}, "on_each_pair's_order": {"agree": 2, "disagree": 0, "too_close_to_tell": 1}, "mean_difference": 0.483, "mean_absolute_difference_as_percent_of_the_mean_size": 122.9, "mean_absolute_difference_in_changes_between_members_as_percent_of_their_mean_size": 7.1}}}]}